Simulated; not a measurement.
{"formula": "TiCo2Zn", "space_group": "P4/mmm", "property": "electric field gradients and quadrupole couplings", "method": {"name": "r²SCAN", "program": "dft", "known_error": "In our tests on 74 crystals, none a known magnet or with a U, 83 quadrupole couplings lay typically 10% from the measured ones, but small ones can be far off, and in four salts with nearly degenerate d orbitals Fe's Mössbauer splittings were mostly 1.6 to 3 times too large."}, "notes": ["The gradients are for atoms at rest. Vzz is the tensor's principal value of largest size. A coupling is the size of eQVzz/h, for the isotope's tabulated quadrupole moment Q (Stone, IAEA, INDC(NDS)-0833, 2021).", "The gradients are those of the magnetic state, whose order, uneven filling of the orbitals or slight distortion can give a site a gradient or an asymmetry that the structure's symmetry forbids. Where it makes a site's atoms differ, the largest is given. An NQR line leaves out the hyperfine field of that order, which would split it.", "The remaining notes are on the crystal's structure and ground state.", "r²SCAN puts the magnetic metals Cr, Fe and Co too low in energy beside many of their compounds, so one that has been made can seem unstable, most of all where that element is among its competing phases.", "r²SCAN can give a metal moments that are too large, or that the real one lacks, and can choose the wrong order."], "caution": "Some of these results are doubtful; see the notes after them.", "values": {"sites": {"Ti": {"Vzz_1e21_V_per_m2": 2.08, "asymmetry": 0.0, "isotope": "49Ti", "quadrupole_coupling_size_MHz": 12.4, "highest_NQR_line_MHz": 2.66}, "Co": {"Vzz_1e21_V_per_m2": -2.01, "asymmetry": 0.0, "Vzz_axis": "along c (towards a neighbouring Co)", "isotope": "59Co", "quadrupole_coupling_size_MHz": 20.4, "highest_NQR_line_MHz": 4.37}, "Zn": {"Vzz_1e21_V_per_m2": -1.49, "asymmetry": 0.0, "isotope": "67Zn", "quadrupole_coupling_size_MHz": 4.39, "highest_NQR_line_MHz": 1.32}}}, "structure": {"cell": {"a": 2.975, "c": 5.607}, "sites": [["Ti", "1a", 0, 0, 0], ["Co", "2h", 0.5, 0.5, 0.2505], ["Zn", "1b", 0, 0, 0.5]], "relaxed_in": "r²SCAN", "starting_structure": "a calculated one from the Open Quantum Materials Database"}, "ground_state": {"method": "r²SCAN", "program": "dft", "energy_above_hull_meV_per_atom": 13, "magnetic_order": "antiferromagnetic"}, "notes_on_the_results": {"notes": ["By Löwdin's projections, Co's d orbitals hold 7.93 electrons, and dxy + dx²−y² − (dxz + dyz)/2 − dz² is +0.01, with z along the axis of Vzz. These counts move charge from anions to cations, so they compare only between sites with like neighbours, and to about 0.03 electron. A positive imbalance makes Vzz more positive, but uneven p orbitals, which aren't counted, often outweigh it.", "At Ti and Zn, a coarser mesh of k-points may change the gradient by up to a quarter, or by 0.04 × 10²¹ V/m² where it is small.", "The remaining notes are on the crystal's structure and ground state.", "The crystal lies 13 meV per atom above another structure of this formula, one from the Materials Project in space group Fm-3m."]}, "run_times": {"this_property": ["r²SCAN single point with electric field gradients, 2 runs (4 atoms, spin-polarised): 46 s (7,938 k-points) and 2.4 min (20,384 k-points) on 16 vCPUs (AMD EPYC).", "r²SCAN single point (4 atoms, 4,096 k-points, spin-polarised): 2.8 min on 4 vCPUs (Intel Xeon).", "Together these used 61 vCPU-minutes."]}}